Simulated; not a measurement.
{"formula": "AgMgScF6", "space_group": "P-31c", "property": "refractive index and optical absorption", "method": {"name": "r²SCAN by independent particles, moved to HSE06's gap, without excitons, local fields, phonons or spin–orbit coupling", "program": "dft", "known_error": "In our tests on 54 crystals with direct gaps over 1.2 eV, it missed the refractive index measured below the gap by 3% on average, while Abbe numbers were about a quarter too high, and absorption near the edge was often only half the measured."}, "notes": ["The onsets rest on HSE06's gap, which is too narrow in such halides, and leave out excitons, which lower a real edge and so take back part of that error. In our tests on five, that gap lay from 1.5 eV under the measured edge of absorption to 0.3 above it.", "The remaining notes are on the crystal's structure and ground state.", "r²SCAN puts Cu's and Ag's filled d levels too high, so such a compound's gap is typically 1 to 2 eV too narrow, and can close."], "caution": "Some of these results are doubtful; see the notes after them.", "values": {"refractive_index_at_long_wavelengths": 1.49, "electronic_permittivity": 2.21, "refractive_index_at_589_nm": 1.5, "refractive_index_at_589_nm_by_polarisation": {"across c": 1.5, "along c": 1.48}, "birefringence_at_long_wavelengths": 0.02, "birefringence_at_589_nm": 0.021, "abbe_number": 70, "onset_of_direct_absorption_at_1_per_μm_eV": 6.01, "onset_above_band_gap_eV": 0.78, "onset_of_direct_absorption_at_10_per_μm_eV": 6.44, "direct_absorption_at_589_nm_per_μm": 0, "efficiency_of_an_ideal_solar_cell_0.5_μm_thick_by_direct_absorption_percent": 0.0}, "structure": {"cell": {"a": 5.403, "c": 9.994}, "sites": [["Ag", "2b", 0, 0, 0], ["Mg", "2c", "1/3", "2/3", 0.25], ["Sc", "2d", "2/3", "1/3", 0.25], ["F", "12i", 0.0044, 0.3758, 0.1436]], "relaxed_in": "r²SCAN", "starting_structure": "a calculated one from the Alexandria database"}, "ground_state": {"method": "r²SCAN", "program": "dft", "energy_above_hull_meV_per_atom": 52, "magnetic_order": "none"}, "notes_on_the_results": {"notes": ["Every transition is moved up by 1.57 eV, which makes the least direct gap 5.25 eV, as in HSE06. The band gap in HSE06 is 5.23 eV, and without phonons nothing is absorbed between the two.", "The transition across r²SCAN's least direct gap, at Γ, is forbidden or nearly so: its Kane energy 2|p|²/m is under 0.01 eV. No transition at that point up to 3.0 eV higher has a mean Kane energy of 1 eV.", "Direct absorption that is under 1 per μm, but can still matter in a thick piece, begins at the least direct gap of 5.25 eV.", "The polarisations' onsets lie close together: their spread, from where one reaches 1 per μm to where all do, is 0.04 eV.", "Up to 12 eV, the mean ε₂, smoothed, has peaks of 0.81 at 6.6 eV, 0.24 at 7.1 eV and 3.0 at 10.0 eV.", "Spin–orbit coupling, which is left out, narrows the band gap by 0.07 eV, and may move the onsets by as much."]}, "run_times": {"this_property": ["HSE06 single point with band energies (18 atoms, 32 k-points, bands at 1 k-point): 30 s on 16 vCPUs (AMD EPYC).", "r²SCAN single point with independent-particle optics, 2 runs (18 atoms, 75 k-points): 15 s (1 k-point for the optics, 42 empty bands) and 3.2 min (65 empty bands) on 4 vCPUs (AMD EPYC).", "Together these used 22 vCPU-minutes."]}}